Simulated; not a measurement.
{"formula": "K(NH3)2NH2", "space_group": "C222_1", "property": "relaxed structure and formation energy", "method": {"name": "r²SCAN+rVV10", "program": "dft", "known_error": "On molecular and organic crystals with hydrogen in our tests, none with a Hubbard U, it put 14 formation energies 0.1 eV per atom below their measured enthalpies, and made volumes 5% too small, on average. Its competing phases and elements may have used one too. Put on one zero, their energies agreed within 0.13 meV per atom in nine of ten, but about one magnetic run in fifty ended in another state."}, "notes": ["A learned potential took the relaxation's first steps, and DFT finished it. No distortion of lower symmetry was looked for, except any that an order of spins or orbitals brings, so the crystal may be unstable against one.", "The hull is built from a list of measured and predicted phases of these elements, in the same method. Most of those were relaxed by a learned potential and then loosely by DFT, which in a few left the potential's cell as it was.", "The formation energy leaves out zero-point energy, which matters with so much hydrogen, and in our tests those of compounds rich in N–H bonds lay 0.06 to 0.19 eV per atom below their measured enthalpies.", "A label such as N1 counts that element's sites, in the structure's order.", "The formation energy is relative to bcc K, N₂ molecules and H₂ molecules.", "Our list of phases has no other structure of this formula, so none was compared.", "The gap in r²SCAN+rVV10 is typically 20 to 30% too narrow, by our tests."], "structure": {"cell": {"a": 6.699, "b": 9.759, "c": 6.514}, "sites": [["K", "4b", 0, 0.0619, 0.25], ["N", "4a", 0.6783, 0, 0], ["N", "8c", 0.2307, 0.1799, 0.912], ["H", "8c", 0.0818, 0.4968, 0.8783], ["H", "8c", 0.1314, 0.3426, 0.4695], ["H", "8c", 0.2072, 0.2829, 0.9378], ["H", "8c", 0.2438, 0.1649, 0.7574]], "relaxed_in": "r²SCAN+rVV10", "before_relaxation": {"source": "a calculated one from the Materials Project", "space_group": "C222_1", "cell": {"a": 6.87, "b": 9.746, "c": 6.579}, "sites": [["K", "4b", 0, 0.0621, 0.25], ["N", "4a", 0.6817, 0, 0], ["N", "8c", 0.2323, 0.1798, 0.9187], ["H", "8c", 0.0875, 0.4964, 0.8793], ["H", "8c", 0.1341, 0.3451, 0.4757], ["H", "8c", 0.2119, 0.2834, 0.9451], ["H", "8c", 0.2445, 0.1654, 0.7654]]}}, "values": {"formation_energy_eV_per_atom": -0.402, "energy_above_hull_meV_per_atom": 0, "cohesive_energy_eV_per_atom": 3.24, "band_gap_eV": 3.0, "gap_is_direct": false, "least_direct_gap_eV": 3.03, "density_g_per_cm3": 1.39, "volume_Å3_per_atom": 8.87, "magnetic_order": "none", "dimensions_of_bonding": 1, "is_polar": false, "nearest_neighbours_Å": {"N–H": 1.02, "K–N": 2.77}, "neighbours": {"K": "8 N at 2.77 to 3.27 Å", "N1": "2 H at 1.02 Å (102° apart) and 2 K at 2.77 Å (K–N–K 78°)", "N2": "3 H (2 at 1.02 and 1 at 1.03 Å) and 3 K (1 at 2.93, 1 at 3.01 and 1 at 3.27 Å)", "H1": "1 N at 1.02 Å, facing 1 N at 2.96 Å (N–H···N 115°, beyond van der Waals contact)", "H2": "1 N at 1.02 Å, facing 1 N at 2.59 Å (N–H···N 152°)", "H3": "1 N at 1.03 Å, facing 1 N at 2.17 Å (N–H···N 176°)", "H4": "1 N at 1.02 Å, facing 1 N at 2.38 Å (N–H···N 144°)"}, "shortest_distances_of_other_pairs_Å": {"K–K": 3.47}, "lowest_mixture_of_other_formulas": [{"formula": "NH3", "space_group": "P2_13", "share_of_atoms": 0.667, "formation_energy_eV_per_atom": -0.365, "structure_is_from": "the Materials Project"}, {"formula": "KNH2", "space_group": "P2_1/m", "share_of_atoms": 0.333, "formation_energy_eV_per_atom": -0.452, "structure_is_from": "the Materials Project"}], "energy_above_that_mixture_meV_per_atom": -8}, "notes_on_the_results": {"notes": ["The strongest bonds, judged by their lengths, form chains, and the shortest contact between those is H–H at 2.00 Å. Between atoms other than H it is N–N at 3.20 Å.", "The relaxed crystal is itself among the listed phases, one from the Materials Project, and the Materials Project or the COD lists a sample in its space group.", "No moments survive from a start with parallel spins.", "The band gap is indirect, from a point near k = (0.5, 0, 0) to Γ. The least direct gap lies at Γ. Here k is in the reciprocal axes of the conventional cell."]}, "run_times": {"relaxation_and_ground_state": ["r²SCAN+rVV10 single point (24 atoms, 48 k-points, spin-polarised): 14 s on 4 vCPUs (AMD EPYC).", "r²SCAN+rVV10 single point (24 atoms, 192 k-points): 7 s on 16 vCPUs (AMD EPYC).", "r²SCAN+rVV10 relaxation (24 atoms, 48 k-points, 11 steps): 13 s on 16 vCPUs (AMD EPYC).", "r²SCAN+rVV10 single point with band energies, 2 runs (24 atoms, 48 k-points): 4 s (bands at 22 k-points) and 8 s (bands at 71 k-points) on 16 vCPUs (AMD EPYC).", "Together these used 9.5 vCPU-minutes."]}}